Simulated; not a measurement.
{"formula": "Pb(OH)2", "space_group": "Cm", "property": "effective masses", "method": {"name": "r²SCAN without spin–orbit coupling or phonons, as the bare bands' conductivity masses, averaged over each edge's carriers at 300 K", "program": "The DFT code and BoltzTraP2 26.3.1"}, "notes": ["A carrier's mass is the harmonic mean over directions.", "The distance to the next band is the least at one k-point, among the states within 0.1 eV of the edge.", "Spin–orbit coupling on its heavy atoms can change the masses markedly.", "Coordinates of k are in the reciprocal axes of the conventional cell.", "The remaining notes are on the crystal's structure and ground state.", "The gap in r²SCAN is typically 20 to 30% too narrow, by our tests.", "With spin–orbit coupling a gap in r²SCAN is usually too narrow, so it needn't be nearer the real one than the gap without."], "caution": "Some of these results are doubtful; see the notes after them.", "structure": {"cell": {"a": 7.104, "b": 11.303, "c": 3.82, "beta": 126.82}, "sites": [["Pb", "4b", 0, 0.155, 0], ["O", "2a", 0.1171, 0, 0.6946], ["O", "2a", 0.6184, 0, 0.4585], ["O", "4b", 0.4056, 0.2039, 0.4375], ["H", "2a", 0.2882, 0, 0.9092], ["H", "2a", 0.6432, 0, 0.2359], ["H", "4b", 0.486, 0.1287, 0.4628]], "relaxed_in": "r²SCAN", "starting_structure": "a calculated one from the Open Quantum Materials Database"}, "values": {"electron_mass_mₑ": 0.49, "electron_masses_by_direction_mₑ": {"along b": 0.42, "at 6° from c": 0.49, "at 6° from the normal to the bc plane": 0.58}, "electron_density_of_states_mass_mₑ": 0.77, "effective_density_of_conduction_states_at_300_K_per_cm3": 1.7e+19, "conduction_bottom_at": "near k = (0.5, 0.01, −0.01)", "distance_to_the_next_conduction_band_eV": 1.39, "hole_mass_mₑ": 3.2, "hole_masses_by_direction_mₑ": {"at 11° from c": 1.7, "along b": 4.2, "at 11° from the normal to the bc plane": 9.9}, "hole_density_of_states_mass_mₑ": 6.7, "effective_density_of_valence_states_at_300_K_per_cm3": 4.3e+20, "valence_top_at": "near k = (1, 0.36, −0.5)", "distance_to_the_next_valence_band_eV": 0.48}, "ground_state": {"method": "r²SCAN", "program": "dft", "energy_above_hull_meV_per_atom": 62, "magnetic_order": "none"}, "notes_on_the_results": {"on_the_method": {"known_error": "We have no test on bands as narrow as its holes', whose masses depend strongly on the functional, and whose real carriers often hop as small polarons."}}, "run_times": {"this_property": ["r²SCAN single point with band energies, 2 runs (10 atoms, 72 k-points): 10 s (bands at 2 k-points) and 28 s (bands at 139 k-points) on 4 vCPUs (Intel Xeon).", "r²SCAN single point with band energies, 4 runs (10 atoms, 72 k-points): from 5 s (bands at 288 k-points) to 12 s (bands at 320 k-points) on 16 vCPUs, summing to 37 s.", "BoltzTraP2, band interpolation and Boltzmann transport (10 atoms, 3 bands, 621 irreducible k-points): 10 s on 4 vCPUs (AMD EPYC).", "Together these used 13 vCPU-minutes."]}}